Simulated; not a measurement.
{"material": "amorphous Ga₀.₈Ta₀.₂O₁.₇ on monolayer WS₂", "family": "amorphous insulators on monolayer channels", "design": {"channel": "WS2", "host": "Ga", "guest": "Ta", "share": 0.2, "nitrogen": 0}, "what": "one periodic stack of amorphous Ga₀.₈Ta₀.₂O₁.₇ and monolayer WS₂, with two interfaces", "formula": "Ga37Ta9W12H8O82S24", "method": "A stack is periodic, with one perfect trigonal prismatic sheet of 12 formula units between the two faces of a film of the insulator. The film was melted and quenched alone by the learned potential PET-MAD, with every mass set to 25 u, and four hydrogens on each face, which extra anions balance (two H₂O in an oxide). Restraints kept it within 21 Å, the anions apart, and each hydrogen on an anion near its face. That potential, with D3's dispersion, laid the sheet on the film and set the stack's height. Then r²SCAN+rVV10 relaxed its atoms for up to about eight steps at Γ, and r²SCAN at one other k-point lined up the sheet and the film's middle by the potentials at their atoms. The insulator's edges are medians over 6 cells of the glass alone, which PET-MAD quenched and r²SCAN relaxed. They are from PBE0 with 1/ε∞ of exact exchange, in one snapshot of PET-MAD's zero-point and 300 K vibrations. The sheet is cut from the 2H crystal, as r²SCAN+rVV10 relaxes that. Its edges are the free sheet's in HSE06, each moved as spin–orbit coupling moves r²SCAN's. The code is our DFT code, but for the crystal, the spin–orbit shifts and the glass's ε∞, which are VASP's.", "check_against_measurements": {"summary": "This method failed its check, against 20 barriers for holes by photoemission on MoS₂ and WS₂ of one or more layers. A change of insulator was 1.31 eV off (root mean square), where 0.5 was allowed and predicting no change gives 1.28. The values were 1.0 eV off, and the worst, one each of TiO₂ and ZnO, 2.5 eV. Three changes of channel on silica were 0.95 eV off, against 0.57. Six conduction edges by internal photoemission were from 0.4 eV too low to 1.4 eV too high. These figures are from before hydrogen was tethered to the anions in the melt. The channel's gap, which the barrier for electrons subtracts, is unchecked, as are the density, the permittivity and the bonds.", "properties": {}}, "caveats": ["The barriers rest on the dipoles of the film's faces, which the potential and the assumed amount of hydrogen set, and the standard errors leave that out. The potential feels no long-range field, and nothing keeps a film unpolarised. So a stack's barriers are for the film's middle, between faces whose own can differ by 2 eV. An insulator that is grown on a sheet may meet it quite differently, and its screening of the sheet's gap isn't included.", "A stack has a gap if r²SCAN gives it over 0.3 eV at its one k-point. The others are averaged in, and the mean is unsound if they are the majority.", "By our own rule, a cell is partly crystallised if its cations' strongest Bragg peak is over half a perfect crystal's. Glassy ones have 0.15 to 0.4 of it, and some lie between.", "The hybrid's gaps of these glasses can miss those of real films by about 2 eV either way. Silica's is 9.9 eV against a measured 8.9 (Afanas'ev and Stesmans, 2000).", "The quick quench leaves defects in some films, such as molecules of water, or silicon with under four anions."], "this_stack": {"electron_barrier_ev": 0.216, "hole_barrier_ev": 3.173, "r2scan_gap_at_one_k_point_ev": 2.113}, "mean_of_all_stacks": {"electron_barrier_ev": 0.358, "hole_barrier_ev": 3.028, "percent_with_a_gap": 100.0}, "partly_crystallised": false, "strongest_bragg_peak_of_the_cations": 0.208, "closest_pair_across_without_hydrogen": {"atoms": "S–O", "angstrom": 3.04}, "hydrogens_on_no_anion": 0, "oxygens_with_two_or_more_hydrogens": 1, "quench_ps": 15.0, "structure_from_learned_potential": {"lattice_angstrom": [[10.97, 0.0, 0.0], [-5.485, 9.5, 0.0], [0.0, 0.0, 26.402]], "sites_fractional": [["W", 0.1892, 0.6602, 0.0532], ["S", 0.8563, 0.3263, 0.9942], ["S", 0.8563, 0.328, 0.1127], ["W", 0.356, 0.9937, 0.0531], ["S", 0.0226, 0.6596, 0.9937], ["S", 0.0221, 0.6608, 0.1119], ["W", 0.1902, 0.1606, 0.0535], ["S", 0.8562, 0.828, 0.9935], ["S", 0.8566, 0.8248, 0.1111], ["W", 0.356, 0.4943, 0.0527], ["S", 0.0231, 0.1598, 0.9954], ["S", 0.0229, 0.1606, 0.1129], ["W", 0.5219, 0.8267, 0.0534], ["S", 0.1879, 0.4927, 0.9939], ["S", 0.1899, 0.4944, 0.1123], ["W", 0.5222, 0.3269, 0.0528], ["S", 0.1898, 0.9947, 0.9936], ["S", 0.1885, 0.9928, 0.1121], ["W", 0.689, 0.6601, 0.0524], ["S", 0.3552, 0.3271, 0.9935], ["S", 0.3568, 0.3287, 0.1121], ["W", 0.8574, 0.9933, 0.0538], ["S", 0.5227, 0.6618, 0.9934], ["S", 0.5237, 0.661, 0.1119], ["W", 0.6894, 0.1618, 0.0537], ["S", 0.3559, 0.8268, 0.9942], ["S", 0.356, 0.8274, 0.1125], ["W", 0.8554, 0.493, 0.053], ["S", 0.5231, 0.1601, 0.9939], ["S", 0.5218, 0.1609, 0.1124], ["W", 0.0233, 0.827, 0.0523], ["S", 0.6892, 0.4934, 0.9934], ["S", 0.6887, 0.4944, 0.1117], ["W", 0.0226, 0.3271, 0.0535], ["S", 0.6917, 0.9953, 0.9958], ["S", 0.6893, 0.9935, 0.1125], ["O", 0.1561, 0.2323, 0.4919], ["Ga", 0.8218, 0.2074, 0.4289], ["O", 0.5966, 0.6126, 0.6512], ["Ta", 0.1248, 0.3357, 0.442], ["O", 0.9145, 0.9206, 0.8109], ["O", 0.8877, 0.5126, 0.2711], ["Ga", 0.1042, 0.928, 0.689], ["O", 0.9077, 0.9294, 0.4707], ["Ga", 0.3925, 0.9205, 0.2964], ["Ga", 0.9696, 0.5635, 0.4203], ["O", 0.0946, 0.2507, 0.601], ["O", 0.0435, 0.0881, 0.6922], ["Ga", 0.697, 0.2033, 0.7305], ["O", 0.9995, 0.2009, 0.792], ["Ga", 0.0793, 0.0454, 0.5026], ["O", 0.7791, 0.8544, 0.2094], ["Ga", 0.324, 0.6514, 0.807], ["Ga", 0.0946, 0.8346, 0.584], ["O", 0.1791, 0.1325, 0.8524], ["Ga", 0.3141, 0.9558, 0.4891], ["O", 0.4751, 0.8308, 0.2716], ["O", 0.7287, 0.1838, 0.8444], ["O", 0.5854, 0.8307, 0.5817], ["Ga", 0.927, 0.2722, 0.8406], ["Ga", 0.7452, 0.5481, 0.5075], ["O", 0.9727, 0.1797, 0.3962], ["Ga", 0.5896, 0.8581, 0.7351], ["O", 0.196, 0.7082, 0.7931], ["O", 0.4313, 0.7216, 0.6978], ["O", 0.6917, 0.7575, 0.7415], ["O", 0.5304, 0.4444, 0.726], ["O", 0.8536, 0.0569, 0.5898], ["Ta", 0.9778, 0.5452, 0.7695], ["O", 0.0055, 0.6381, 0.5732], ["O", 0.4582, 0.9597, 0.6275], ["Ga", 0.5885, 0.2603, 0.4976], ["O", 0.2205, 0.2236, 0.3022], ["O", 0.8908, 0.6507, 0.7807], ["Ta", 0.1737, 0.6384, 0.5358], ["Ga", 0.8033, 0.8507, 0.2757], ["O", 0.7957, 0.495, 0.6493], ["Ta", 0.5697, 0.0105, 0.8314], ["O", 0.3596, 0.5811, 0.8686], ["Ga", 0.6165, 0.4555, 0.6647], ["O", 0.3631, 0.6897, 0.5185], ["O", 0.0163, 0.4598, 0.8244], ["Ta", 0.0754, 0.0844, 0.7921], ["O", 0.0666, 0.579, 0.7045], ["O", 0.3975, 0.8858, 0.4472], ["O", 0.2152, 0.8699, 0.2821], ["O", 0.6551, 0.6512, 0.8462], ["Ga", 0.9925, 0.5653, 0.6405], ["O", 0.5209, 0.1923, 0.7334], ["O", 0.9227, 0.3756, 0.6109], ["O", 0.4001, 0.5006, 0.5682], ["O", 0.2711, 0.5172, 0.4381], ["O", 0.5449, 0.9178, 0.8943], ["Ga", 0.7465, 0.7792, 0.6731], ["Ga", 0.2724, 0.8966, 0.7741], ["Ga", 0.4536, 0.2901, 0.7701], ["O", 0.4486, 0.3409, 0.8348], ["O", 0.9042, 0.7498, 0.2969], ["O", 0.9122, 0.0259, 0.3023], ["Ta", 0.6512, 0.0087, 0.6162], ["Ga", 0.3539, 0.3844, 0.3385], ["Ga", 0.9939, 0.045, 0.6231], ["O", 0.8923, 0.6424, 0.4657], ["O", 0.4236, 0.1254, 0.5156], ["O", 0.357, 0.9201, 0.7123], ["O", 0.7967, 0.769, 0.3957], ["Ga", 0.7232, 0.3227, 0.6087], ["Ga", 0.2393, 0.4473, 0.605], ["O", 0.0592, 0.7363, 0.3876], ["O", 0.3756, 0.5338, 0.7755], ["O", 0.5742, 0.734, 0.4705], ["O", 0.0815, 0.9736, 0.3681], ["O", 0.6966, 0.6555, 0.5439], ["O", 0.1387, 0.8031, 0.6496], ["O", 0.9722, 0.3969, 0.4158], ["O", 0.6649, 0.0405, 0.7619], ["O", 0.7157, 0.162, 0.5666], ["O", 0.2627, 0.2157, 0.755], ["O", 0.4061, 0.0184, 0.8206], ["O", 0.0708, 0.9855, 0.5696], ["Ga", 0.716, 0.6191, 0.3512], ["Ta", 0.9392, 0.2552, 0.5629], ["Ga", 0.4361, 0.0987, 0.6693], ["O", 0.6478, 0.7045, 0.3064], ["O", 0.7022, 0.1699, 0.6628], ["O", 0.4957, 0.8206, 0.7998], ["O", 0.9261, 0.8493, 0.6502], ["Ga", 0.738, 0.8669, 0.4374], ["Ga", 0.6311, 0.3701, 0.4004], ["O", 0.2647, 0.0929, 0.66], ["Ga", 0.479, 0.5198, 0.8328], ["Ga", 0.2293, 0.2319, 0.6878], ["O", 0.1285, 0.9333, 0.7578], ["O", 0.3373, 0.5245, 0.3139], ["Ga", 0.4742, 0.7028, 0.3148], ["Ga", 0.3105, 0.776, 0.6629], ["O", 0.4855, 0.0509, 0.3448], ["Ga", 0.5272, 0.9673, 0.3946], ["O", 0.2252, 0.2883, 0.3926], ["O", 0.7031, 0.9267, 0.6719], ["O", 0.596, 0.4187, 0.464], ["O", 0.2952, 0.4135, 0.6691], ["Ga", 0.0874, 0.8326, 0.329], ["Ta", 0.0673, 0.1254, 0.345], ["Ga", 0.3946, 0.7078, 0.4444], ["O", 0.2445, 0.845, 0.5472], ["O", 0.2253, 0.6176, 0.6166], ["O", 0.6583, 0.229, 0.4321], ["Ga", 0.9775, 0.8225, 0.4317], ["O", 0.1131, 0.4377, 0.5421], ["O", 0.1196, 0.6325, 0.4712], ["O", 0.9154, 0.2289, 0.4911], ["O", 0.5416, 0.2787, 0.6328], ["O", 0.7249, 0.3898, 0.5412], ["O", 0.5388, 0.433, 0.3562], ["O", 0.7035, 0.0119, 0.4201], ["O", 0.4788, 0.7772, 0.3798], ["O", 0.9748, 0.234, 0.9014], ["Ga", 0.4443, 0.5563, 0.7078], ["Ta", 0.5356, 0.6725, 0.5429], ["Ga", 0.7864, 0.7357, 0.7989], ["O", 0.8231, 0.3742, 0.751], ["O", 0.1486, 0.9465, 0.4681], ["O", 0.7981, 0.5049, 0.3708], ["H", 0.9705, 0.5061, 0.2645], ["H", 0.8991, 0.6726, 0.2755], ["H", 0.8329, 0.9495, 0.1972], ["H", 0.8619, 0.4849, 0.3064], ["H", 0.4154, 0.6568, 0.8921], ["H", 0.0533, 0.2185, 0.8976], ["H", 0.6083, 0.9517, 0.9231], ["H", 0.2798, 0.2096, 0.8514]]}, "structure_after_r2scan": {"lattice_angstrom": [[10.97, 0.0, 0.0], [-5.485, 9.5, 0.0], [0.0, 0.0, 26.402]], "sites_fractional": [["W", 0.2391, 0.6615, 0.0503], ["S", 0.9058, 0.3299, 0.991], ["S", 0.906, 0.3287, 0.1098], ["W", 0.4063, 0.995, 0.0497], ["S", 0.0727, 0.6609, 0.9905], ["S", 0.073, 0.6627, 0.1096], ["W", 0.2399, 0.162, 0.0497], ["S", 0.9064, 0.8283, 0.9899], ["S", 0.9073, 0.8279, 0.1088], ["W", 0.406, 0.495, 0.0499], ["S", 0.0734, 0.1623, 0.9904], ["S", 0.0732, 0.1615, 0.1094], ["W", 0.572, 0.8275, 0.0501], ["S", 0.2384, 0.4946, 0.9908], ["S", 0.2393, 0.4946, 0.1096], ["W", 0.5728, 0.3287, 0.0499], ["S", 0.2401, 0.9955, 0.9901], ["S", 0.2397, 0.9951, 0.1091], ["W", 0.7395, 0.6621, 0.0496], ["S", 0.4065, 0.3289, 0.9903], ["S", 0.4061, 0.3284, 0.1093], ["W", 0.9074, 0.9948, 0.0498], ["S", 0.5721, 0.6617, 0.9902], ["S", 0.5727, 0.6614, 0.1093], ["W", 0.7397, 0.1629, 0.0501], ["S", 0.4049, 0.8268, 0.9906], ["S", 0.4061, 0.8286, 0.1095], ["W", 0.906, 0.4955, 0.0504], ["S", 0.5731, 0.1624, 0.9904], ["S", 0.5723, 0.1618, 0.1093], ["W", 0.0732, 0.8285, 0.0495], ["S", 0.7398, 0.4952, 0.9905], ["S", 0.7388, 0.4958, 0.1095], ["W", 0.072, 0.3282, 0.0501], ["S", 0.7404, 0.9951, 0.9916], ["S", 0.7399, 0.9953, 0.109], ["O", 0.1443, 0.2321, 0.493], ["Ga", 0.809, 0.2066, 0.4304], ["O", 0.579, 0.6087, 0.6521], ["Ta", 0.1117, 0.3344, 0.4432], ["O", 0.8919, 0.9221, 0.8053], ["O", 0.8792, 0.5198, 0.2696], ["Ga", 0.0912, 0.9293, 0.6903], ["O", 0.8951, 0.93, 0.4731], ["Ga", 0.3829, 0.9209, 0.2985], ["Ga", 0.9571, 0.5633, 0.4223], ["O", 0.0805, 0.2491, 0.6024], ["O", 0.0343, 0.0903, 0.695], ["Ga", 0.6933, 0.2076, 0.7347], ["O", 0.9834, 0.2076, 0.7866], ["Ga", 0.0668, 0.0461, 0.5048], ["O", 0.7732, 0.8384, 0.2084], ["Ga", 0.3121, 0.6528, 0.8095], ["Ga", 0.0869, 0.8383, 0.5844], ["O", 0.1486, 0.1278, 0.8508], ["Ga", 0.3023, 0.9557, 0.4899], ["O", 0.4684, 0.8342, 0.2735], ["O", 0.7079, 0.2098, 0.8259], ["O", 0.5721, 0.8325, 0.5827], ["Ga", 0.902, 0.2704, 0.8348], ["Ga", 0.7336, 0.5488, 0.5104], ["O", 0.9597, 0.1777, 0.3974], ["Ga", 0.5699, 0.8516, 0.7365], ["O", 0.182, 0.7073, 0.7944], ["O", 0.4104, 0.7152, 0.7006], ["O", 0.6673, 0.7463, 0.7417], ["O", 0.5124, 0.4375, 0.727], ["O", 0.8402, 0.0583, 0.5926], ["Ta", 0.9725, 0.5522, 0.7689], ["O", 0.9942, 0.6403, 0.5745], ["O", 0.4474, 0.9656, 0.6303], ["Ga", 0.5778, 0.2617, 0.4995], ["O", 0.2113, 0.2204, 0.3038], ["O", 0.8756, 0.6479, 0.7798], ["Ta", 0.1621, 0.638, 0.5378], ["Ga", 0.7949, 0.8497, 0.2748], ["O", 0.7827, 0.4993, 0.6498], ["Ta", 0.5565, 0.0208, 0.8282], ["O", 0.3439, 0.5768, 0.8699], ["Ga", 0.602, 0.4537, 0.6662], ["O", 0.3505, 0.6886, 0.5196], ["O", 0.9986, 0.4607, 0.8245], ["Ta", 0.0543, 0.0865, 0.7884], ["O", 0.0747, 0.5999, 0.7033], ["O", 0.3841, 0.8836, 0.4483], ["O", 0.2052, 0.8701, 0.2854], ["O", 0.6421, 0.6503, 0.8465], ["Ga", 0.9762, 0.5646, 0.6413], ["O", 0.5126, 0.1895, 0.7372], ["O", 0.9097, 0.3767, 0.6131], ["O", 0.3856, 0.4998, 0.5692], ["O", 0.257, 0.5164, 0.44], ["O", 0.5845, 0.9712, 0.8931], ["Ga", 0.729, 0.7757, 0.6739], ["Ga", 0.2543, 0.897, 0.7772], ["Ga", 0.4409, 0.2863, 0.7729], ["O", 0.4344, 0.339, 0.8369], ["O", 0.8937, 0.7488, 0.2992], ["O", 0.9015, 0.0245, 0.3024], ["Ta", 0.6348, 0.0084, 0.6191], ["Ga", 0.3435, 0.3828, 0.3392], ["Ga", 0.9795, 0.0452, 0.6257], ["O", 0.8789, 0.6418, 0.4676], ["O", 0.4108, 0.1267, 0.5154], ["O", 0.3375, 0.9139, 0.7154], ["O", 0.7854, 0.7689, 0.3979], ["Ga", 0.7101, 0.3203, 0.6117], ["Ga", 0.2252, 0.4452, 0.6064], ["O", 0.0472, 0.7369, 0.39], ["O", 0.363, 0.5347, 0.7778], ["O", 0.5621, 0.7332, 0.4721], ["O", 0.0691, 0.9748, 0.3703], ["O", 0.6844, 0.6571, 0.5457], ["O", 0.1257, 0.8089, 0.6497], ["O", 0.9591, 0.3957, 0.4175], ["O", 0.6533, 0.0343, 0.7607], ["O", 0.703, 0.1627, 0.5687], ["O", 0.2508, 0.2142, 0.7567], ["O", 0.3831, 0.0136, 0.8248], ["O", 0.0585, 0.987, 0.5717], ["Ga", 0.708, 0.6215, 0.3522], ["Ta", 0.9243, 0.2543, 0.5647], ["Ga", 0.4242, 0.0944, 0.6729], ["O", 0.6401, 0.7079, 0.3082], ["O", 0.6928, 0.1705, 0.6658], ["O", 0.4788, 0.8245, 0.8021], ["O", 0.9104, 0.8518, 0.6528], ["Ga", 0.7262, 0.8664, 0.4395], ["Ga", 0.6214, 0.3738, 0.4026], ["O", 0.2552, 0.0942, 0.6627], ["Ga", 0.465, 0.5174, 0.8349], ["Ga", 0.2226, 0.2337, 0.6894], ["O", 0.1106, 0.9304, 0.759], ["O", 0.3296, 0.5244, 0.314], ["Ga", 0.4661, 0.703, 0.3156], ["Ga", 0.2714, 0.7533, 0.672], ["O", 0.4758, 0.0512, 0.3469], ["Ga", 0.5147, 0.9643, 0.3962], ["O", 0.2116, 0.2898, 0.3928], ["O", 0.6849, 0.921, 0.6731], ["O", 0.5853, 0.4206, 0.4662], ["O", 0.2805, 0.4133, 0.6708], ["Ga", 0.0764, 0.8343, 0.3318], ["Ta", 0.0548, 0.125, 0.3456], ["Ga", 0.3829, 0.7061, 0.4458], ["O", 0.2345, 0.8452, 0.5478], ["O", 0.2106, 0.6144, 0.6173], ["O", 0.6481, 0.2318, 0.4339], ["Ga", 0.9641, 0.8217, 0.4342], ["O", 0.0989, 0.4355, 0.5438], ["O", 0.1035, 0.6286, 0.4736], ["O", 0.9003, 0.226, 0.4929], ["O", 0.5296, 0.2768, 0.6356], ["O", 0.7127, 0.39, 0.5437], ["O", 0.5284, 0.4344, 0.3583], ["O", 0.6907, 0.0109, 0.4219], ["O", 0.4654, 0.7749, 0.3809], ["O", 0.8981, 0.1818, 0.8929], ["Ga", 0.4305, 0.5542, 0.7101], ["Ta", 0.5225, 0.6728, 0.5449], ["Ga", 0.7706, 0.7333, 0.7984], ["O", 0.8323, 0.3858, 0.7414], ["O", 0.1352, 0.9456, 0.4704], ["O", 0.7881, 0.5067, 0.3727], ["H", 0.9564, 0.5102, 0.2571], ["H", 0.8917, 0.6729, 0.2774], ["H", 0.7982, 0.9281, 0.1932], ["H", 0.8585, 0.4828, 0.3039], ["H", 0.3863, 0.6393, 0.8985], ["H", 0.9836, 0.1779, 0.8974], ["H", 0.677, 0.0048, 0.9082], ["H", 0.2488, 0.2023, 0.8525]]}, "definitions": "The barrier for holes is the channel's valence edge less the insulator's, and that for electrons is the insulator's conduction edge less the channel's. By our own rule, the glass's valence edge passes over one filled level for every 20 anions, which in oxides usually puts it 0.2 to 0.7 eV under the highest, and with nitrogen can put it further. Its conduction edge passes over up to as many empty levels that are spread over fewer than ten atoms.", "run_times": ["r²SCAN and HSE06 on the channel in our DFT code, 2 runs (3 to 12 atoms): 22 to 28 s each on 16 vCPUs (AMD EPYC, Intel Xeon).", "melt, quench and vibrations of the glass with PET-MAD, 6 runs (119 atoms): 1,304 to 4,100 s each on 4 vCPUs (AMD EPYC, Intel Xeon).", "r²SCAN relaxation of the glass in our DFT code, 6 runs (119 atoms): 457 to 924 s each on 16 vCPUs (AMD EPYC, Intel Xeon).", "levels of the glass in our DFT code, once with HSE06 and twice with dielectric-dependent PBE0, 6 runs (119 atoms): 410 to 1,255 s each on 16 vCPUs (AMD EPYC, Intel Xeon).", "melt and quench of the film with PET-MAD, 16 runs (136 atoms): 1,053 to 2,653 s each on 4 vCPUs (AMD EPYC, Intel Xeon).", "relaxation of the sheet on the film with PET-MAD and D3, 16 runs (172 atoms): 337 to 1,108 s each on 4 vCPUs (AMD EPYC, Intel Xeon).", "r²SCAN+rVV10 relaxation of the stack in our DFT code, 16 runs (172 atoms): 67 to 192 s each on 16 vCPUs (AMD EPYC, Intel Xeon)."]}